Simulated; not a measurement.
{"formula": "La3FeInS7", "space_group": "P6_3", "property": "a calculation that gave no result", "of": {"calculation": "a slab", "settings": {"faces": 3, "most_electrons": 3000, "hybrid_electrons": 1200, "states": true, "thickness": 12, "hybrid": true}, "face": "(1 1 -2 1)", "cut": "2 of 2"}, "method": {"name": "a slab, for the crystal as relaxed in r²SCAN", "program": "dft"}, "notes": ["Those differ slightly, which adds to the error of any difference between the runs, and can by itself fail a check.", "The remaining notes are on the crystal's structure and ground state.", "r²SCAN can choose the wrong magnetic order, or give one to a crystal that really has none."], "caution": "The crystal's structure or ground state is in some doubt; see the notes after the results.", "structure": {"cell": {"a": 10.179, "c": 6.337}, "sites": [["La", "6c", 0.1497, 0.3737, 0], ["Fe", "2a", 0, 0, 0.3109], ["In", "2b", "1/3", "2/3", 0.4275], ["S", "2b", "1/3", "2/3", 0.8067], ["S", "6c", 0.0829, 0.5683, 0.2613], ["S", "6c", 0.0939, 0.2268, 0.5722]], "relaxed_in": "r²SCAN", "starting_structure": "a measured one from the Crystallography Open Database"}, "ground_state": {"method": "r²SCAN", "program": "dft", "energy_above_hull_meV_per_atom": 13, "magnetic_order": "antiferromagnetic", "kind_of_order_is_decided_in_this_method": false}, "notes_on_the_results": {"notes": ["The slab of (1 1 -2 1) gave no values. A run needed more time or memory than it was given.", "The remaining notes are on the crystal's structure and ground state.", "The magnetic order is undecided, since the states that were compared may fill their orbitals differently.", "A distortion to a lower symmetry strains the crystal by up to 0.6% and shifts atoms by up to 0.04 Å, which is averaged out in the structure that is given.", "Without a U, the gap in r²SCAN of a compound with moments on an open d shell can be several times too narrow."]}, "run_times": {"this_calculation": ["The learned potential PET-OMat, first guess at the structure, which DFT may not use (48 atoms): 11 s on 4 vCPUs (Intel Xeon).", "The learned potential PET-OMat, screening and relaxations of candidate slabs, 7 runs: from 8 s (at most 96 atoms) to 9.5 min (at most 200 atoms, 7 faces) on 16 vCPUs, summing to 26 min.", "r²SCAN single point, 6 runs (spin-polarised, cell with vacuum): from 12 min (240 atoms, 4 k-points) to 69 min (192 atoms, 15 k-points) on 32 vCPUs, summing to 2.9 h.", "r²SCAN single point, 5 runs (48 atoms, spin-polarised): from 1.8 min (36 k-points) to 2.9 min (15 k-points, cell with vacuum) on 16 vCPUs (AMD EPYC), summing to 12 min.", "r²SCAN single point, out of memory, 2 runs (240 atoms, 16 k-points, spin-polarised, cell with vacuum): 24 to 25 s each on 16 vCPUs (AMD EPYC).", "r²SCAN relaxation in a fixed cell, 2 runs (48 atoms, 12 k-points, spin-polarised, cell with vacuum): 3.2 min (6 steps) and 3.9 min (5 steps) on 16 vCPUs (AMD EPYC).", "r²SCAN relaxation in a fixed cell (96 atoms, 12 k-points, spin-polarised, cell with vacuum, 6 steps): 4.1 h on 16 vCPUs (AMD EPYC).", "r²SCAN single point (96 atoms, 15 k-points, spin-polarised, cell with vacuum): 2.3 h on 16 vCPUs (AMD EPYC).", "r²SCAN single point (48 atoms, 195 k-points, spin-polarised): 54 min on 32 vCPUs (AMD EPYC).", "r²SCAN single point with band energies (96 atoms, 15 k-points, bands at 17 k-points, spin-polarised, cell with vacuum): 15 min on 16 vCPUs (AMD EPYC).", "r²SCAN single point with band energies (144 atoms, 24 k-points, bands at 14 k-points, spin-polarised, cell with vacuum): 29 min on 32 vCPUs (Intel Xeon).", "HSE06 single point with band energies (24 atoms, 12 k-points, bands at 1 k-point, spin-polarised): 80 s on 32 vCPUs (AMD EPYC).", "r²SCAN single point with band energies, 2 runs (24 atoms, bands at 1 k-point, spin-polarised): 35 s (12 k-points) and 71 s (45 k-points) on 16 vCPUs (AMD EPYC).", "r²SCAN single point, 6 runs (spin-polarised): from 62 s (48 atoms, 6 k-points, cell with vacuum) to 13 min (144 atoms, 6 k-points, cell with vacuum) on 16 vCPUs (AMD EPYC), summing to 33 min.", "r²SCAN single point, 4 runs (spin-polarised): from 7.9 min (48 atoms, 264 k-points) to 34 min (144 atoms, 24 k-points, cell with vacuum) on 32 vCPUs, summing to 86 min.", "HSE06 single point (48 atoms, 6 k-points, spin-polarised, cell with vacuum): 9.9 min on 16 vCPUs (AMD EPYC).", "HSE06 single point (96 atoms, 4 k-points, spin-polarised, cell with vacuum): 25 min on 32 vCPUs (Intel Xeon).", "r²SCAN relaxation in a fixed cell, with its SCF unconverged, 2 runs (96 atoms, 12 k-points, spin-polarised, cell with vacuum, 1 step): 6.6 to 12 h each on 16 vCPUs (AMD EPYC).", "r²SCAN relaxation in a fixed cell, out of memory (96 atoms, 12 k-points, spin-polarised, cell with vacuum): 10 s on 32 vCPUs (AMD EPYC).", "r²SCAN relaxation in a fixed cell (96 atoms, 6 k-points, spin-polarised, cell with vacuum, 7 steps): 9.6 min on 16 vCPUs (AMD EPYC).", "r²SCAN relaxation in a fixed cell, 2 runs (144 atoms, spin-polarised, cell with vacuum): 14 min (6 k-points, 8 steps) and 21 min (12 k-points, 5 steps) on 32 vCPUs.", "Together these used 649 vCPU-hours."]}}